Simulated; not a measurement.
{"formula": "CaRhAs2", "space_group": "Pnma", "property": "relaxed structure and formation energy", "method": {"name": "r²SCAN", "program": "dft", "known_error": "On compounds other than oxides and halides in our tests, it missed measured formation enthalpies by 0.06 eV per atom and volumes by 1.6% on average. Its competing phases and elements may have used any of our builds. Put on one zero, their energies agreed within 0.13 meV per atom in nine of ten, but about one magnetic run in fifty ended in another state."}, "notes": ["A learned potential took the relaxation's first steps, and DFT finished it. No distortion of lower symmetry was looked for, except any that an order of spins or orbitals brings, so the crystal may be unstable against one.", "The hull is built from a list of measured and predicted phases of these elements, in the same method. Most of those were relaxed by a learned potential and then loosely by DFT, which in a few left the potential's cell as it was.", "In our tests the cohesive energies of 22 transition metals missed by 0.4 eV per atom on average, and a compound carries its elements' errors in proportion.", "The states at the Fermi level are averaged over about 0.1 eV.", "A label such as As1 counts that element's sites, in the structure's order.", "The formation energy is relative to fcc Ca, fcc Rh and black As (not its usual form).", "Our list of phases has no other structure of this formula, so none was compared."], "values": {"formation_energy_eV_per_atom": -0.886, "energy_above_hull_meV_per_atom": 52, "cohesive_energy_eV_per_atom": 4.2, "band_gap_eV": 0.0, "states_at_fermi_level_per_eV_per_atom": 0.45, "unenhanced_sommerfeld_coefficient_mJ_per_K2_per_mol_of_atoms": 1.06, "density_g_per_cm3": 6.0, "volume_Å3_per_atom": 20.27, "magnetic_order": "none", "dimensions_of_bonding": 3, "is_polar": false, "nearest_neighbours_Å": {"Rh–As": 2.44, "As–As": 2.55, "Ca–As": 2.98}, "neighbours": {"Ca": "8 As at 2.98 to 3.13 Å", "Rh": "4 As (2 at 2.44, 1 at 2.46 and 1 at 2.47 Å) and 4 Rh at 2.84 Å [RhAs₄ tetrahedron]", "As1": "2 As at 2.55 Å (102° apart) and 4 Ca (1 at 2.98, 1 at 3.06 and 2 at 3.13 Å)", "As2": "4 Rh (2 at 2.44, 1 at 2.46 and 1 at 2.47 Å) and 4 Ca (2 at 3.12 and 2 at 3.13 Å)"}, "shortest_distances_of_other_pairs_Å": {"Ca–Rh": 3.34, "Ca–Ca": 3.96}, "lowest_mixture_of_other_formulas": [{"formula": "CaAs", "space_group": "P-62m", "share_of_atoms": 0.419, "formation_energy_eV_per_atom": -1.288, "structure_is_from": "the Materials Project"}, {"formula": "RhAs2", "space_group": "P2_1/c", "share_of_atoms": 0.29, "formation_energy_eV_per_atom": -0.568, "structure_is_from": "the Materials Project"}, {"formula": "Ca5Rh19As12", "space_group": "P-62m", "share_of_atoms": 0.29, "formation_energy_eV_per_atom": -0.804, "structure_is_by_analogy": true}], "energy_above_that_mixture_meV_per_atom": 52}, "structure": {"cell": {"a": 20.088, "b": 3.965, "c": 4.071}, "sites": [["Ca", "4c", 0.115, 0.25, 0.2111], ["Rh", "4c", 0.2509, 0.25, 0.7145], ["As", "4c", 0.0039, 0.25, 0.6966], ["As", "4c", 0.3202, 0.25, 0.214]], "relaxed_in": "r²SCAN", "before_relaxation": {"source": "a calculated one from the Alexandria database", "space_group": "Pnma", "cell": {"a": 20.106, "b": 3.984, "c": 4.1}, "sites": [["Ca", "4c", 0.1163, 0.25, 0.2135], ["Rh", "4c", 0.2511, 0.25, 0.7165], ["As", "4c", 0.0043, 0.25, 0.6988], ["As", "4c", 0.322, 0.25, 0.2158]]}}, "notes_on_the_results": {"notes": ["Through its 8 As, Ca shares faces with 4 Ca, edges with 4 Ca and 4 Rh, and corners with 4 Ca and 8 Rh. Through its 4 As, Rh shares edges with 4 Ca and 4 Rh, and corners with 8 Ca and 4 Rh (Rh–As–Rh 108 to 111°).", "The relaxed crystal is itself among the listed phases, one from Alexandria.", "No lower state came from starting with parallel or opposed spins."]}, "run_times": {"relaxation_and_ground_state": ["The learned potential PET-MAD, first guess at the structure, which DFT may not use (16 atoms): 12 s on 4 vCPUs (AMD EPYC).", "r²SCAN single point, 10 runs: from 11 s (16 atoms, 112 k-points, light settings) to 2.8 min (16 atoms, 98 k-points, spin-polarised, light settings) on 4 vCPUs, summing to 7.5 min.", "r²SCAN single point, 4 runs (spin-polarised, light settings): from 11 s (16 atoms, 98 k-points) to 28 s (32 atoms, 56 k-points) on 16 vCPUs, summing to 82 s.", "r²SCAN relaxation (16 atoms, 128 k-points, 6 steps): 71 s on 4 vCPUs (Intel Xeon 6975P-C).", "r²SCAN relaxation (16 atoms, 280 k-points, 5 steps): 4 s on one H100 GPU.", "r²SCAN single point with band energies (16 atoms, 160 k-points, bands at 156 k-points): 18 s on 16 vCPUs (AMD EPYC).", "Together these used 62 vCPU-minutes and 4 s of an H100."]}}